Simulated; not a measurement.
{"formula": "Y4GaAsSe2", "space_group": "P2/m", "property": "electric field gradients and quadrupole couplings", "method": {"name": "r²SCAN", "program": "dft", "known_error": "In our tests on 74 crystals, 83 quadrupole couplings of various elements lay typically 10% from the measured ones, and within 25% four times in five, though small ones can be far off."}, "notes": ["The gradients are for atoms at rest. Vzz is the tensor's principal value of largest size. A coupling is the size of eQVzz/h, for the isotope's tabulated quadrupole moment Q (Stone, IAEA, INDC(NDS)-0833, 2021). A site's number counts its element's sites in the structure's order."], "caution": "Some of these results are doubtful; see the notes after them.", "values": {"sites": {"Y1": {"Vzz_1e21_V_per_m2": -1.44, "asymmetry": 0.27}, "Y2": {"Vzz_1e21_V_per_m2": 1.67, "asymmetry": 0.06}, "Ga": {"Vzz_1e21_V_per_m2": 7.15, "asymmetry": 0.11, "isotope": "69Ga", "quadrupole_coupling_size_MHz": 29.6, "highest_NQR_line_MHz": 14.8}, "As": {"Vzz_1e21_V_per_m2": 2.07, "asymmetry": 0.32, "Vzz_axis": "at 56° to its shortest bond (to Y)", "isotope": "75As", "quadrupole_coupling_size_MHz": 15.6, "highest_NQR_line_MHz": 7.91}, "Se1": {"Vzz_1e21_V_per_m2": 2.51, "asymmetry": 0.87}, "Se2": {"Vzz_1e21_V_per_m2": -3.07, "asymmetry": 0.77}}}, "structure": {"cell": {"a": 7.19, "b": 4.043, "c": 7.213, "beta": 108.79}, "sites": [["Y", "2m", 0.251, 0, 0.7644], ["Y", "2n", 0.2476, 0.5, 0.242], ["Ga", "1a", 0, 0, 0], ["As", "1e", 0.5, 0.5, 0], ["Se", "1f", 0, 0.5, 0.5], ["Se", "1g", 0.5, 0, 0.5]], "relaxed_in": "r²SCAN", "starting_structure": "a calculated one from the Alexandria database"}, "ground_state": {"method": "r²SCAN", "program": "dft", "energy_above_hull_meV_per_atom": 33, "magnetic_order": "none"}, "notes_on_the_results": {"notes": ["By Löwdin's projections, As's p orbital along the axis of Vzz holds 1.37 electrons, and the two across it 1.35 each on average. These counts move charge from anions to cations, so they compare only between sites with like neighbours, and to about 0.03 electron. In our tests an imbalance of under 0.2 electron followed the gradient poorly.", "At Y1, Y2, Ga, Se1 and Se2, a coarser mesh of k-points may change the gradient by up to a quarter, or by 0.04 × 10²¹ V/m² where it is small.", "Where the asymmetry is near 1, Vzz's sign and axis say little."]}, "run_times": {"this_property": ["r²SCAN single point with electric field gradients, 2 runs (8 atoms): 18 s (972 k-points) and 24 s (1,920 k-points) on 16 vCPUs (AMD EPYC).", "r²SCAN single point (8 atoms, 420 k-points): 14 s on 16 vCPUs (AMD EPYC).", "Together these used 15 vCPU-minutes."]}}